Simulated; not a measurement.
{"formula": "SrNiIn3", "space_group": "I4mm", "property": "Bader charges", "method": {"name": "r²SCAN, with Bader's analysis of the density", "program": "our DFT code", "known_error": "In our tests on over 100 crystals, our DFT code's and VASP's mean charges of an element differed by 0.01 e in the median, and by about 0.3 e at most, in perchlorates, where our DFT code's match a calculation with all the electrons."}, "notes": ["Sites are numbered by element in the order of the structure's list, and are given only where an element's atoms differ by 0.05 e or more.", "A Bader charge is not an oxidation state: in a salt it's usually smaller, and in an alloy it also counts how the atoms share the space.", "Our own script averages the atoms' charges, and gives any maximum of the density on a bond between two like atoms of a non-metal or metalloid to those atoms.", "Electrons between the atoms, as in an electride, count as an atom's unless the density has a maximum there."], "structure": {"cell": {"a": 4.644, "c": 11.3}, "sites": [["Sr", "2a", 0, 0, 0], ["Ni", "2a", 0, 0, 0.3651], ["In", "2a", 0, 0, 0.5873], ["In", "4b", 0, 0.5, 0.2645]], "relaxed_in": "r²SCAN", "starting_structure": "a calculated one from the Alexandria database"}, "values": {"mean_charges_e": {"Sr": 1.37, "Ni": -0.66, "In": -0.24}, "charges_of_unlike_sites_e": {"In1": -0.47, "In2": -0.12}, "mean_basin_volumes_Å3": {"Sr": 20.4, "Ni": 19.4, "In": 27.4}}, "ground_state": {"method": "r²SCAN", "program": "our DFT code", "energy_above_hull_meV_per_atom": 75, "magnetic_order": "none"}, "run_times": {"this_property": ["Our DFT code, r²SCAN single point with Bader charges (5 atoms, 864 k-points): 39 s on 4 vCPUs (Intel Xeon)."]}}